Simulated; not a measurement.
{"formula": "MnC2O4·2H2O", "space_group": "C2/c", "property": "altermagnetism and spin splitting", "method": {"name": "r²SCAN+U+rVV10 (U = 1.7 eV on Mn)", "program": "dft", "known_error": "Its classing of a given order agreed with a second analysis for all 137 antiferromagnets in our tests, so it is as sure as the calculated order and structure."}, "notes": ["In the calculated order, spins are opposed in half of the Mn–Mn pairs at 4.72 Å and in all at 5.32 Å. The real crystal's pattern can be another.", "The remaining notes are on the crystal's structure and ground state.", "In our tests on oxides of divalent Mn or Ni, the gap in r²SCAN with a U was mostly too narrow, by up to 1.8 eV.", "r²SCAN+U+rVV10 can choose the wrong magnetic order, or give one to a crystal that really has none."], "structure": {"cell": {"a": 11.062, "b": 5.664, "c": 9.366, "beta": 124.23}, "sites": [["Mn", "4e", 0, 0.0549, 0.25], ["H", "8f", 0.1774, 0.1636, 0.1474], ["H", "8f", 0.2236, 0.3822, 0.6508], ["C", "8f", 0.0513, 0.444, 0.8503], ["O", "8f", 0.0884, 0.3589, 0.4245], ["O", "8f", 0.0892, 0.2464, 0.9229], ["O", "8f", 0.1929, 0.0577, 0.2388]], "relaxed_in": "r²SCAN+U+rVV10 (U = 1.7 eV on Mn)", "starting_structure": "a measured one from the Crystallography Open Database"}, "values": {"is_altermagnet": false, "largest_spin_moment_within_a_sphere_μB": 4.28}, "ground_state": {"method": "r²SCAN+U+rVV10", "program": "dft", "energy_above_hull_meV_per_atom": 49, "magnetic_order": "antiferromagnetic"}, "notes_on_the_results": {"notes": ["It isn't an altermagnet, since a translation takes one spin's atoms to the other's, which makes the two spins' bands the same at every k-point. None of the orders that were searched is one.", "The remaining notes are on the crystal's structure and ground state.", "Its volume ends 7% smaller than in the measured structure from which it began. The calculation leaves out thermal and zero-point expansion."]}}